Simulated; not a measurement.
{"formula": "In4(P2S6)3", "space_group": "P2_1/c", "property": "the band gap in LAK, TASK, mTASK or HLE17, semilocal stand-ins for a hybrid", "method": {"name": "a meta-GGA made for gaps, starting from the crystal as relaxed in r²SCAN+rVV10", "program": "VASP 6.6.1", "settings": {"functional": "HLE17"}, "run_in": "HLE17", "in_general": "Each meta-GGA is self-consistent on the ground state's structure and magnetic order, without spin–orbit coupling. Against measured gaps, our mean signed errors for s–p semiconductors and for insulators over 4.5 eV were: TASK +0.1 and −0.5 eV, mTASK +0.4 and +0.5, LAK −0.2 and −2.4, HLE17 −0.3 and −1.7, and r²SCAN −0.6 and −2.5. All were low for oxides with empty d shells, and TASK averaged −0.7 in oxides and fluorides. VASP gives the levels, and our own scripts find the band edges. Any check in GPAW calls Libxc through a wrapper of our own for LAK and HLE17, and makes some of its PAW files afresh.", "caveats": ["HLE17's authors scaled its exchange and correlation empirically, partly to match semiconductors' measured band gaps, and this crystal may have been among those used."]}, "values": {"band_gap_in_HLE17_in_eV": 1.94, "excess_of_the_least_direct_gap_over_the_band_gap_in_HLE17_in_eV": 0.05}, "structure": {"cell": {"a": 6.854, "b": 10.537, "c": 18.248, "beta": 107.34}, "sites": [["In", "4e", 0.0004, 0.1497, 0.3242], ["In", "4e", 0.002, 0.179, 0.0107], ["P", "4e", 0.1691, 0.0085, 0.8533], ["P", "4e", 0.1711, 0.5129, 0.6861], ["P", "4e", 0.1704, 0.0035, 0.516], ["S", "4e", 0.2463, 0.5057, 0.584], ["S", "4e", 0.2469, 0.5107, 0.9184], ["S", "4e", 0.2465, 0.1739, 0.9158], ["S", "4e", 0.2538, 0.0183, 0.7571], ["S", "4e", 0.2517, 0.6579, 0.0818], ["S", "4e", 0.2587, 0.6523, 0.4136], ["S", "4e", 0.2581, 0.6734, 0.7459], ["S", "4e", 0.2601, 0.1487, 0.2448], ["S", "4e", 0.2606, 0.1554, 0.5851]], "relaxed_in": "r²SCAN+rVV10", "starting_structure": "a measured one from the Crystallography Open Database"}, "notes_on_the_results": {"notes": ["Band gap in HLE17, by VASP, on the structure that r²SCAN+rVV10 gave: 1.94 eV, indirect, from the zone-boundary point k = (0.5, 0, 0) to Γ. The least direct gap is 1.99 eV, at Γ. Here k is in the reciprocal axes of the conventional cell.", "Band gap in r²SCAN+rVV10 itself, by our DFT code in the ground state: 1.93 eV, indirect, from the zone-boundary point k = (0.5, 0, 0) to Γ."]}, "run_times": {"this_calculation": ["VASP, HLE17 ground state and band-edge search (56 atoms, 12 k-points): 3.4 h on 16 vCPUs (Intel Xeon)."]}}